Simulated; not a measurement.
{"formula": "CsB3H8", "space_group": "Cmcm", "property": "infrared spectrum", "method": {"name": "r²SCAN, from the harmonic vibrations at Γ and the Born charges", "program": "dft", "known_error": "In our tests of r²SCAN on 200 measured infrared and Raman lines of 41 crystals, half of the frequencies were within 1.6% and nine in ten within 7%, soft ones worst, but no intensity was compared with a measurement."}, "notes": ["By symmetry, the optical modes are 11Ag + 9B1g + 6B2g + 10B3g, seen in Raman spectra alone; 9B1u + 10B2u + 8B3u, seen in infrared spectra alone; and 6Au, seen in neither.", "Only a few kinds of bond are examined in naming a mode's motion, so it may also stretch others.", "The lines are at their harmonic, transverse frequencies. Stability away from Γ wasn't calculated. Intensities are areas, averaged over directions and for a mole of the formula as it's written. A relative one has the largest as 100, and is null where symmetry forbids the line. Brackets give the direction of the field that is absorbed. Only the main shares of the kinetic energy are given.", "Harmonic stretches of bonds to H lie several per cent above the real ones.", "The remaining notes are on the crystal's structure and ground state.", "The crystal's relaxation began in space group Ama2 with 24 atoms in the primitive cell, and ended within 0.03 Å of the higher symmetry of space group Cmcm.", "The gap in r²SCAN is typically 20 to 30% too narrow, by our tests."], "caution": "Some of these results are doubtful; see the notes after them.", "structure": {"cell": {"a": 7.37, "b": 8.6, "c": 8.83}, "sites": [["Cs", "4c", 0, 0.1777, 0.25], ["B", "4c", 0, 0.6008, 0.25], ["B", "8f", 0, 0.2217, 0.6479], ["H", "8f", 0, 0.3552, 0.5888], ["H", "8g", 0.1366, 0.5244, 0.25], ["H", "16h", 0.1385, 0.1639, 0.6013]], "relaxed_in": "r²SCAN", "starting_structure": "a measured one from the Crystallography Open Database"}, "values": {"infrared_active_lines": 27, "strongest_line_cm-1": 2505, "its_intensity_km_per_mol": 583, "total_intensity_km_per_mol": 2659, "highest_polar_longitudinal_frequency_cm-1": 2567, "lines": [{"frequency_cm-1": 28, "symmetry": "B1g", "relative_intensity": null, "raman_active": true, "kinetic_energy": "Cs 91%"}, {"frequency_cm-1": 33, "symmetry": "Ag", "relative_intensity": null, "raman_active": true, "kinetic_energy": "Cs 84%"}, {"frequency_cm-1": 47, "symmetry": "B3g", "relative_intensity": null, "raman_active": true, "kinetic_energy": "Cs 81%, B 15%"}, {"frequency_cm-1": 80, "symmetry": "B3u (∥ a)", "relative_intensity": 9, "raman_active": false, "kinetic_energy": "B 62%, Cs 22%, H 16%"}, {"frequency_cm-1": 87, "symmetry": "B3g", "relative_intensity": null, "raman_active": true, "kinetic_energy": "B 61%, H 20%, Cs 19%"}, {"frequency_cm-1": 91, "symmetry": "B1u (∥ c)", "relative_intensity": 5, "raman_active": false, "kinetic_energy": "B 61%, H 20%, Cs 19%"}, {"frequency_cm-1": 106, "symmetry": "B1g", "relative_intensity": null, "raman_active": true, "kinetic_energy": "B 75%, H 18%"}, {"frequency_cm-1": 110, "symmetry": "B2u (∥ b)", "relative_intensity": 9, "raman_active": false, "kinetic_energy": "B 62%, Cs 23%"}, {"frequency_cm-1": 114, "symmetry": "Ag", "relative_intensity": null, "raman_active": true, "kinetic_energy": "B 68%, H 16%, Cs 16%"}, {"frequency_cm-1": 134, "symmetry": "B1u (∥ c)", "relative_intensity": 6, "raman_active": false, "kinetic_energy": "B 64%, H 31%"}, {"frequency_cm-1": 144, "symmetry": "B2g", "relative_intensity": null, "raman_active": true, "kinetic_energy": "H 61%, B 39%"}, {"frequency_cm-1": 147, "symmetry": "Au", "relative_intensity": null, "raman_active": false, "kinetic_energy": "H 55%, B 45%"}, {"frequency_cm-1": 160, "symmetry": "B3g", "relative_intensity": null, "raman_active": true, "kinetic_energy": "B 69%, H 31%"}, {"frequency_cm-1": 204, "symmetry": "B3u (∥ a)", "relative_intensity": 0, "raman_active": false, "kinetic_energy": "B 49%, H 49%"}, {"frequency_cm-1": 218, "symmetry": "B1g", "relative_intensity": null, "raman_active": true, "kinetic_energy": "B 50%, H 49%"}, {"frequency_cm-1": 219, "symmetry": "Au", "relative_intensity": null, "raman_active": false, "kinetic_energy": "H 84%, B 16%"}, {"frequency_cm-1": 242, "symmetry": "B2g", "relative_intensity": null, "raman_active": true, "kinetic_energy": "H 77%, B 23%"}, {"frequency_cm-1": 452, "symmetry": "B3u (∥ a)", "relative_intensity": 10, "raman_active": false, "kinetic_energy": "H 92%"}, {"frequency_cm-1": 455, "symmetry": "B1g", "relative_intensity": null, "raman_active": true, "kinetic_energy": "H 93%"}, {"frequency_cm-1": 581, "symmetry": "B2u (∥ b)", "relative_intensity": 0, "raman_active": false, "kinetic_energy": "B 85%"}, {"frequency_cm-1": 582, "symmetry": "Ag", "relative_intensity": null, "raman_active": true, "kinetic_energy": "B 86%"}, {"frequency_cm-1": 588, "symmetry": "B1u (∥ c)", "relative_intensity": 34, "raman_active": false, "kinetic_energy": "B 62%, H 38%"}, {"frequency_cm-1": 605, "symmetry": "B3g", "relative_intensity": null, "raman_active": true, "kinetic_energy": "B 62%, H 38%"}, {"frequency_cm-1": 733, "symmetry": "B2u (∥ b)", "relative_intensity": 0, "raman_active": false, "kinetic_energy": "H 81%, B 19%"}, {"frequency_cm-1": 739, "symmetry": "Ag", "relative_intensity": null, "raman_active": true, "kinetic_energy": "H 81%, B 19%"}, {"frequency_cm-1": 745, "symmetry": "B1g", "relative_intensity": null, "raman_active": true, "kinetic_energy": "H 96%"}, {"frequency_cm-1": 745, "symmetry": "B3u (∥ a)", "relative_intensity": 4, "raman_active": false, "kinetic_energy": "H 96%"}, {"frequency_cm-1": 820, "symmetry": "Au", "relative_intensity": null, "raman_active": false, "kinetic_energy": "H 78%, B 22%"}, {"frequency_cm-1": 820, "symmetry": "B2g", "relative_intensity": null, "raman_active": true, "kinetic_energy": "H 78%, B 22%"}, {"frequency_cm-1": 820, "symmetry": "B1u (∥ c)", "relative_intensity": 3, "raman_active": false, "kinetic_energy": "B 52%, H 48%"}, {"frequency_cm-1": 824, "symmetry": "B3g", "relative_intensity": null, "raman_active": true, "kinetic_energy": "B 51%, H 49%"}, {"frequency_cm-1": 847, "symmetry": "Ag", "relative_intensity": null, "raman_active": true, "kinetic_energy": "B 73%, H 27%"}, {"frequency_cm-1": 848, "symmetry": "B2u (∥ b)", "relative_intensity": 3, "raman_active": false, "kinetic_energy": "B 73%, H 27%"}, {"frequency_cm-1": 916, "symmetry": "B1g", "relative_intensity": null, "raman_active": true, "kinetic_energy": "H 70%, B 30%"}, {"frequency_cm-1": 916, "symmetry": "B3u (∥ a)", "relative_intensity": 0, "raman_active": false, "kinetic_energy": "H 70%, B 30%"}, {"frequency_cm-1": 980, "symmetry": "Au", "relative_intensity": null, "raman_active": false, "kinetic_energy": "H 95%"}, {"frequency_cm-1": 981, "symmetry": "B2g", "relative_intensity": null, "raman_active": true, "kinetic_energy": "H 95%"}, {"frequency_cm-1": 1017, "symmetry": "B1u (∥ c)", "relative_intensity": 20, "raman_active": false, "kinetic_energy": "H 84%, B 16%"}, {"frequency_cm-1": 1025, "symmetry": "B3g", "relative_intensity": null, "raman_active": true, "kinetic_energy": "H 84%, B 16%"}, {"frequency_cm-1": 1037, "symmetry": "B1g", "relative_intensity": null, "raman_active": true, "kinetic_energy": "H 95%"}, {"frequency_cm-1": 1037, "symmetry": "B3u (∥ a)", "relative_intensity": 0, "raman_active": false, "kinetic_energy": "H 94%"}, {"frequency_cm-1": 1121, "symmetry": "Au", "relative_intensity": null, "raman_active": false, "kinetic_energy": "H 100%"}, {"frequency_cm-1": 1124, "symmetry": "B2g", "relative_intensity": null, "raman_active": true, "kinetic_energy": "H 100%"}, {"frequency_cm-1": 1187, "symmetry": "B1u (∥ c)", "relative_intensity": 15, "raman_active": false, "kinetic_energy": "H 88%"}, {"frequency_cm-1": 1193, "symmetry": "B3g", "relative_intensity": null, "raman_active": true, "kinetic_energy": "H 88%"}, {"frequency_cm-1": 1201, "symmetry": "B2u (∥ b)", "relative_intensity": 24, "raman_active": false, "kinetic_energy": "H 88%"}, {"frequency_cm-1": 1202, "symmetry": "Ag", "relative_intensity": null, "raman_active": true, "kinetic_energy": "H 88%"}, {"frequency_cm-1": 1228, "symmetry": "B2u (∥ b)", "relative_intensity": 0, "raman_active": false, "kinetic_energy": "H 88%"}, {"frequency_cm-1": 1229, "symmetry": "Ag", "relative_intensity": null, "raman_active": true, "kinetic_energy": "H 88%"}, {"frequency_cm-1": 1255, "symmetry": "B1u (∥ c)", "relative_intensity": 11, "raman_active": false, "kinetic_energy": "H 97%"}, {"frequency_cm-1": 1258, "symmetry": "B3g", "relative_intensity": null, "raman_active": true, "kinetic_energy": "H 97%"}, {"frequency_cm-1": 1404, "symmetry": "B2u (∥ b)", "relative_intensity": 0, "raman_active": false, "kinetic_energy": "H 98%"}, {"frequency_cm-1": 1404, "symmetry": "Ag", "relative_intensity": null, "raman_active": true, "kinetic_energy": "H 98%"}, {"frequency_cm-1": 2204, "symmetry": "B1u (∥ c)", "relative_intensity": 7, "raman_active": false, "kinetic_energy": "H 94%", "motion": "stretches B–H"}, {"frequency_cm-1": 2205, "symmetry": "B3g", "relative_intensity": null, "raman_active": true, "kinetic_energy": "H 94%", "motion": "stretches B–H"}, {"frequency_cm-1": 2231, "symmetry": "Ag", "relative_intensity": null, "raman_active": true, "kinetic_energy": "H 93%", "motion": "stretches B–H"}, {"frequency_cm-1": 2232, "symmetry": "B2u (∥ b)", "relative_intensity": 27, "raman_active": false, "kinetic_energy": "H 93%", "motion": "stretches B–H"}, {"frequency_cm-1": 2450, "symmetry": "B1u (∥ c)", "relative_intensity": 34, "raman_active": false, "kinetic_energy": "H 95%", "motion": "stretches B–H"}, {"frequency_cm-1": 2458, "symmetry": "B3g", "relative_intensity": null, "raman_active": true, "kinetic_energy": "H 95%", "motion": "stretches B–H"}, {"frequency_cm-1": 2458, "symmetry": "B2u (∥ b)", "relative_intensity": 64, "raman_active": false, "kinetic_energy": "H 95%", "motion": "stretches B–H"}, {"frequency_cm-1": 2462, "symmetry": "Ag", "relative_intensity": null, "raman_active": true, "kinetic_energy": "H 95%", "motion": "stretches B–H"}, {"frequency_cm-1": 2500, "symmetry": "Au", "relative_intensity": null, "raman_active": false, "kinetic_energy": "H 89%", "motion": "stretches B–H"}, {"frequency_cm-1": 2505, "symmetry": "B3u (∥ a)", "relative_intensity": 100, "raman_active": false, "kinetic_energy": "H 89%", "motion": "stretches B–H"}, {"frequency_cm-1": 2507, "symmetry": "B2g", "relative_intensity": null, "raman_active": true, "kinetic_energy": "H 89%", "motion": "stretches B–H"}, {"frequency_cm-1": 2509, "symmetry": "Ag", "relative_intensity": null, "raman_active": true, "kinetic_energy": "H 95%", "motion": "stretches B–H"}, {"frequency_cm-1": 2511, "symmetry": "B1g", "relative_intensity": null, "raman_active": true, "kinetic_energy": "H 89%", "motion": "stretches B–H"}, {"frequency_cm-1": 2511, "symmetry": "B2u (∥ b)", "relative_intensity": 19, "raman_active": false, "kinetic_energy": "H 95%", "motion": "stretches B–H"}, {"frequency_cm-1": 2554, "symmetry": "B1g", "relative_intensity": null, "raman_active": true, "kinetic_energy": "H 89%", "motion": "stretches B–H"}, {"frequency_cm-1": 2555, "symmetry": "B3u (∥ a)", "relative_intensity": 49, "raman_active": false, "kinetic_energy": "H 89%", "motion": "stretches B–H"}]}, "ground_state": {"method": "r²SCAN", "program": "dft", "energy_above_hull_meV_per_atom": 41, "magnetic_order": "none"}, "notes_on_the_results": {"notes": ["The Born charges, as means over directions and each element's atoms, are 1.31 for Cs, 0.26 for B and −0.26 for H. A line's dipole needn't follow from the mean Born charges, since their principal values run from −0.33 to 1.07 for B and from −0.52 to 0.08 for H.", "The polar mode at 80 cm⁻¹ is so soft that a small error in the forces would move it far."]}, "run_times": {"this_property": ["r²SCAN DFPT Γ-point phonons, permittivity and Born charges with their ground state (24 atoms, 32 k-points, further k-points of its own for the field's response): 21 s on 16 vCPUs (AMD EPYC)."]}}